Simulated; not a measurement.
{"formula": "NpFe2", "space_group": "Fd-3m", "property": "plasma frequency and Fermi velocity", "method": {"name": "r²SCAN", "program": "The DFT code and BoltzTraP2 26.3.1", "known_error": "In our tests on 28 metals, its plasma frequencies missed the measured ones by 13% in the median and were mostly too high, most of all in the magnets Fe and FeSn, at 1.7 and 2.6 times the measured."}, "notes": ["BoltzTraP2 interpolated the bands from 1240 irreducible k-points. The sums over the Fermi surface are at 300 K, without spin–orbit coupling. The plasma frequency is Drude's, unscreened. All electrons are taken to have one mean free path λ, which isn't calculated. Correlations that make electrons heavier are left out.", "In reality an actinide's 5f bands are much changed by spin–orbit coupling and by correlation, which are left out, so these figures are only a rough guide wherever those bands reach the Fermi level.", "These are the figures of the magnetic order that is given, and can change much with that order.", "The remaining notes are on the crystal's structure and ground state.", "r²SCAN puts the magnetic metals Cr, Fe and Co too low in energy beside many of their compounds, so one that has been made can seem unstable, most of all where that element is among its competing phases.", "A partly filled 5f shell has several states in r²SCAN, and a calculation can end in one that is up to 0.1 eV per atom above the lowest, with another gap and another ranking of the magnetic orders. In our tests, r²SCAN's volumes for metals with moments on uranium, plutonium or americium ran from 6% too small to 15% too large.", "The ground state's moments on neptunium are the spins alone, without the orbital moments that spin–orbit coupling brings. The real moments on neptunium, and their order, may be quite different, and in many such metals they vanish.", "DFT can miss strong correlation in the 5f bands of neptunium, so the real states at the Fermi level may be quite different.", "r²SCAN can give a metal moments that are too large, or that the real one lacks, and can choose the wrong order."], "structure": {"origin_choice": 2, "cell": {"a": 7.228}, "sites": [["Np", "8a", 0.125, 0.125, 0.125], ["Fe", "16d", 0.5, 0.5, 0.5]], "relaxed_in": "r²SCAN", "starting_structure": "a calculated one from the Materials Project"}, "values": {"plasma_frequency_eV": 2.93, "rms_fermi_velocity_1e5_m_per_s": 1.92, "resistivity_times_mean_free_path_1e-16_ohm_m2": 14.2, "spin_polarisation_of_current_percent": 7}, "ground_state": {"method": "r²SCAN", "program": "dft", "energy_above_hull_meV_per_atom": 16, "magnetic_order": "ferrimagnetic"}, "notes_on_the_results": {"notes": ["The mean plasma frequency is 2.14 eV for the majority spin and 2.00 eV for the minority spin, which add in squares. In these sums the two spins have 0.11 and 1.28 states per eV and atom, with root-mean-square velocities of 4.97 and 1.37 × 10⁵ m/s. With one relaxation time, the current's spin polarisation is 7%, in favour of the majority spin."]}, "run_times": {"this_property": ["r²SCAN single point with band energies, 2 runs (6 atoms, 1,024 k-points, spin-polarised): 41 s (bands at 35 k-points) and 45 s (bands at 84 k-points) on 4 vCPUs (AMD EPYC).", "r²SCAN single point with band energies, 8 runs (6 atoms, 1,024 k-points, spin-polarised): from 20 s (bands at 320 k-points) to 33 s (bands at 620 k-points) on 16 vCPUs (AMD EPYC), summing to 3.5 min.", "BoltzTraP2, band interpolation and Boltzmann transport, 5 runs (6 atoms, 13 bands): from 9 s (84 irreducible k-points) to 35 s (1,240 irreducible k-points) on 4 vCPUs (AMD EPYC), summing to 84 s.", "Together these used 68 vCPU-minutes."]}}